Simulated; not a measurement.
{"formula": "CuAsF5", "space_group": "C2/c", "property": "altermagnetism and spin splitting", "method": {"name": "r²SCAN+U+rVV10 (U = 3 eV on Cu)", "program": "dft", "known_error": "Its classing of a given order agreed with a second analysis for all 137 antiferromagnets in our tests, and r²SCAN overstated the largest splitting by 40% in the one metal that we set against photoemission (Yang et al., arXiv:2405.12575)."}, "notes": ["These values belong to the calculated collinear order, which may well not be the real one, and another order would have others.", "In the calculated order, spins are opposed in all of the Cu–Cu pairs at 3.58 Å and in none at 5.09 Å. The real crystal's pattern can be another.", "The remaining notes are on the crystal's structure and ground state.", "In our tests on five chlorides and bromides, the gap in r²SCAN with a U was up to 1.5 eV too narrow. We have tested no fluoride, whose gap may be several eV too narrow.", "r²SCAN+U+rVV10 can choose the wrong magnetic order, or give one to a crystal that really has none."], "caution": "Some of these results are doubtful; see the notes after them.", "values": {"is_altermagnet": true, "largest_spin_moment_within_a_sphere_μB": 0.79, "wave_type": "d", "mean_splitting_in_the_top_1_eV_of_filled_states_eV": 0.037, "mean_splitting_in_the_bottom_1_eV_of_empty_states_eV": 0.006, "largest_splitting_in_those_filled_states_eV": 0.166, "is_clearly_below_other_sorts_of_order": false, "best_other_order_less_best_altermagnet_meV_per_magnetic_atom": 0.0}, "structure": {"cell": {"a": 6.721, "b": 7.648, "c": 7.16, "beta": 100.68}, "sites": [["Cu", "4a", 0, 0, 0], ["As", "4e", 0, 0.4387, 0.25], ["F", "4e", 0, 0.9278, 0.25], ["F", "8f", 0.1186, 0.2769, 0.1364], ["F", "8f", 0.2232, 0.421, 0.475]], "relaxed_in": "r²SCAN+U+rVV10 (U = 3 eV on Cu)", "starting_structure": "a calculated one from the Alexandria database"}, "ground_state": {"method": "r²SCAN+U+rVV10", "program": "dft", "energy_above_hull_meV_per_atom": 61, "magnetic_order": "antiferromagnetic"}, "notes_on_the_results": {"notes": ["It is an altermagnet, of d-wave type. No translation or inversion takes one spin's atoms to the other's, but a twofold rotation does. So the two spins' bands are split, with a sign that changes across two surfaces through Γ. Of the orders that were searched, the best that isn't an altermagnet lies within 0.5 meV per Cu of it, which is too close to rank. That compares the best order of each sort on the structure and k-points of the search's rougher runs, and so leaves out what each gains by relaxing. An order that alternates from cell to cell is no altermagnet. For each of the 5 distinct ways to double the cell, the one that is most like this order was also run, with no atom moved from this order's own relaxed structure. The lowest of those, which alternates across the (010) planes, lies within 0.5 meV per Cu of it, which is too close to rank. The energy that is given for the best other order counts the lowest of the doubled cells too.", "The splittings leave out spin–orbit coupling, and are between each band and the same band of the other spin at its k-point. A mean splitting is over a mesh of 1,009 k-points that is skewed to keep off the planes where symmetry allows no splitting. The largest splitting found in the top 1 eV of the filled states is 0.17 eV, between −0.25 and −0.08 eV from the valence top, at a point near k = (0.13, 0.59, −0.43). Bands are paired in order of energy, which understates a splitting where they cross. Here k is in the reciprocal axes of the conventional cell."]}, "run_times": {"this_property": ["r²SCAN+U+rVV10 single point with band energies, 2 runs (14 atoms, 240 k-points, bands at 252 k-points, spin-polarised): 34 to 38 s each on 16 vCPUs (AMD EPYC).", "r²SCAN+U+rVV10 single point, 6 runs (spin-polarised): from 15 s (14 atoms, 128 k-points) to 34 s (28 atoms, 64 k-points) on 16 vCPUs (AMD EPYC), summing to 2.4 min.", "Together these used 57 vCPU-minutes."]}}